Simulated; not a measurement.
{"formula": "C8H8Cl2CoN2S2", "space_group": "C2/c", "property": "dielectric response", "method": {"name": "r²SCAN+rVV10 finite displacements for the vibrations and the Born charges, by forces and Berry phases, and HSE06 perturbation theory for the electronic permittivity, at 0 K, in its magnetic order", "program": "dft", "known_error": "In our tests of this method on magnetic insulators in which HSE06 gave a value, most of them with a U, the electronic permittivity was typically 5% from the measured one (12 crystals, whose mean errors reached 10%), and the static one typically 7% (15, many measured at room temperature, whose mean errors reached 21%), but no tested crystal was molecular or hydrogen-bonded or was made of layers or chains."}, "notes": ["Perturbation theory here doesn't take r²SCAN with spin, so the electronic permittivity is HSE06's, on the same structure.", "Harmonic stretches of bonds to H lie several per cent above the real ones.", "Any group that turns in the real crystal, and would add to the static permittivity, is held here in one orientation.", "The indices and the reflectance, at normal incidence, hold well below the gap and above the vibrations, and the polarisability is by Clausius and Mossotti's relation. A single permittivity is a mean over directions, and the single index and the reflectance follow from the mean electronic permittivity. The principal indices are listed lowest first, and the birefringence is their spread.", "Tensors have x along a and y in the plane of a and b, and a Born tensor is that of the atom at its site's listed position, with a row for each direction of the field. An element's sites are numbered in the structure's order.", "The listed frequencies are harmonic, at Γ and transverse, with each degenerate set given once. Stability away from Γ wasn't calculated.", "The remaining notes are on the crystal's structure and ground state.", "Without a U, the gap in r²SCAN+rVV10 of a compound with moments on an open d shell can be several times too narrow.", "r²SCAN+rVV10 can choose the wrong magnetic order, or give one to a crystal that really has none."], "caution": "Some of these results are doubtful; see the notes after them.", "structure": {"cell": {"a": 10.34, "b": 15.389, "c": 7.285, "beta": 102.85}, "sites": [["N", "8f", 0.2458, 0.1592, 0.1316], ["H", "4e", 0, 0.3266, 0.25], ["H", "4e", 0, 0.6482, 0.25], ["H", "8f", 0.1572, 0.1892, 0.0828], ["H", "8f", 0.2004, 0.4063, 0.41], ["H", "8f", 0.1906, 0.3122, 0.7577], ["Co", "4e", 0, 0.8744, 0.25], ["C", "4e", 0, 0.3969, 0.25], ["C", "4e", 0, 0.5778, 0.25], ["C", "8f", 0.1123, 0.4417, 0.3409], ["C", "8f", 0.1142, 0.4674, 0.838], ["C", "8f", 0.2369, 0.4206, 0.9246], ["S", "8f", 0.1487, 0.0284, 0.907], ["Cl", "8f", 0.0762, 0.2123, 0.5499]], "relaxed_in": "r²SCAN+rVV10", "starting_structure": "a measured one from the Crystallography Open Database"}, "values": {"static_permittivity": 4.81, "electronic_permittivity": 3.51, "ionic_permittivity": 1.3, "refractive_index": 1.87, "principal_refractive_indices": [1.631, 1.802, 2.15], "birefringence": 0.518, "reflectance_below_the_gap": 0.092, "electronic_polarisability_Å3_per_formula_unit": 30.7, "static_permittivity_tensor": [[5.77, 0, 1.33], [0, 4.28, 0], [1.33, 0, 4.38]], "electronic_permittivity_tensor": [[3.89, 0, 0.95], [0, 3.25, 0], [0.95, 0, 3.39]], "born_charges_e": [{"site": "N", "mean": -1.21, "tensor": [[-0.84, -0.43, -0.49], [0.05, -1.83, -0.32], [-0.31, -1.0, -0.95]]}, {"site": "H1", "mean": 0.15, "tensor": [[0.07, 0, -0.06], [0, 0.08, 0], [-0.03, 0, 0.28]]}, {"site": "H2", "mean": 0.17, "tensor": [[0.19, 0, -0.09], [0, 0.18, 0], [0.02, 0, 0.13]]}, {"site": "H3", "mean": 0.43, "tensor": [[0.61, -0.07, 0.09], [-0.16, 0.39, -0.2], [0.15, 0, 0.3]]}, {"site": "H4", "mean": 0.17, "tensor": [[0.17, 0.03, -0.02], [0, 0.19, 0.04], [-0.05, 0.06, 0.15]]}, {"site": "H5", "mean": 0.61, "tensor": [[0.46, 0.24, 0.18], [0.39, 0.79, 0.44], [0.17, 0.23, 0.58]]}, {"site": "Co", "mean": 1.56, "tensor": [[1.75, 0, 0.08], [0, 1.32, 0], [0.26, 0, 1.6]]}, {"site": "C1", "mean": -0.18, "tensor": [[-0.46, 0, -0.09], [0, 0.26, 0], [-0.18, 0, -0.35]]}, {"site": "C2", "mean": 0.2, "tensor": [[0.42, 0, 0.6], [0, -0.04, 0], [0.18, 0, 0.24]]}, {"site": "C3", "mean": -0.04, "tensor": [[0.04, 0.14, -0.17], [0.04, 0.01, -0.05], [-0.02, 0.12, -0.17]]}, {"site": "C4", "mean": -0.49, "tensor": [[-0.74, -0.1, -0.55], [0.19, -0.35, 0.11], [-0.35, -0.04, -0.39]]}, {"site": "C5", "mean": 1.69, "tensor": [[1.77, 0.44, 1.55], [-0.33, 1.59, 0.39], [1.31, 1.2, 1.71]]}, {"site": "S", "mean": -0.97, "tensor": [[-1.39, -0.28, -0.85], [-0.19, -0.4, -0.24], [-1.05, -0.28, -1.11]]}, {"site": "Cl", "mean": -1.14, "tensor": [[-1.06, -0.27, 0.05], [-0.39, -1.3, 0.16], [0.04, 0.24, -1.06]]}], "infrared_active_frequencies_cm-1": [66, 82, 88, 90, 100, 118, 124, 126, 130, 138, 139, 190, 191, 211, 228, 297, 308, 317, 362, 386, 399, 411, 477, 482, 534, 558, 612, 645, 652, 677, 694, 694, 711, 725, 747, 837, 873, 906, 966, 975, 1014, 1022, 1125, 1161, 1174, 1201, 1280, 1302, 1341, 1381, 1449, 1452, 1470, 1518, 1603, 1622, 1652, 1655, 3167, 3169, 3174, 3198, 3345, 3353, 3473, 3488], "permittivity_that_each_adds": [0.05, 0.08, 0.0, 0.02, 0.02, 0.32, 0.01, 0.02, 0.09, 0.01, 0.12, 0.0, 0.01, 0.04, 0.0, 0.04, 0.06, 0.04, 0.01, 0.01, 0.01, 0.0, 0.01, 0.0, 0.0, 0.0, 0.01, 0.04, 0.06, 0.0, 0.0, 0.0, 0.01, 0.0, 0.03, 0.0, 0.0, 0.0, 0.01, 0.0, 0.0, 0.0, 0.0, 0.0, 0.0, 0.0, 0.04, 0.0, 0.0, 0.0, 0.0, 0.0, 0.01, 0.0, 0.0, 0.0, 0.01, 0.01, 0.0, 0.0, 0.0, 0.0, 0.01, 0.0, 0.01, 0.0], "other_optical_frequencies_cm-1": [54, 58, 60, 81, 82, 87, 91, 96, 109, 110, 114, 144, 146, 152, 185, 197, 212, 230, 297, 312, 319, 362, 387, 401, 410, 482, 488, 536, 558, 617, 674, 674, 695, 705, 712, 719, 722, 748, 829, 876, 906, 964, 976, 1013, 1023, 1125, 1161, 1176, 1202, 1287, 1309, 1342, 1382, 1451, 1456, 1476, 1518, 1605, 1621, 1659, 1662, 3167, 3169, 3174, 3198, 3343, 3354, 3474, 3485], "highest_polar_longitudinal_frequency_cm-1": 3489}, "ground_state": {"method": "r²SCAN+rVV10", "program": "dft", "energy_above_hull_meV_per_atom": 228, "magnetic_order": "ferromagnetic", "kind_of_order_is_decided_in_this_method": false}, "notes_on_the_results": {"notes": ["Of the 1.30 that the ions add to the mean permittivity, 0.32 comes from the vibration at 118 cm⁻¹ (kinetic energy 38% S, 31% Cl, 13% C and 12% Co) and 0.12 from that at 139 cm⁻¹ (76% Cl). The polar vibrations' mean frequency, weighted by what each adds and taken over inverse squares, is 146 cm⁻¹. That leaves out those under 82 cm⁻¹, which together add only 0.05.", "The lowest optical vibration's kinetic energy is 54% Cl and 34% Co, and the highest one's 90% H.", "Where the gap without exact exchange is narrow or closed, as it is here, HSE06's electronic permittivity can be far off.", "The structure's symmetry forbids piezoelectricity.", "For comparison, the crystal was relaxed again and calculated wholly in PBEsol, with a U of 3.32 eV on Co, without dispersion forces. Its volume there is 12.4% larger. Its gap on the k-mesh is then 1.95 eV. That gives a mean electronic permittivity of 3.45 and a static one of 4.58, with the lowest vibration at 36 cm⁻¹. That relaxation, and any run in PBEsol with phonons or Berry phases, count in this record's times, but not in its values.", "The remaining notes are on the crystal's structure and ground state.", "Its volume ends 5% smaller than in the measured structure from which it began. The calculation leaves out thermal and zero-point expansion.", "The magnetic order is undecided, since the lowest states are too close to rank with confidence.", "The gap depends on the order: in r²SCAN+rVV10 and on the same k-points, another state, with opposed spins and no net moment, has a gap that is 0.05 eV wider."]}, "run_times": {"this_property": ["r²SCAN+rVV10 finite-difference Γ-point phonons with their ground state (46 atoms, 40 k-points, spin-polarised): 38 min on 16 vCPUs (Intel Xeon).", "r²SCAN+rVV10 single point with Berry-phase polarisation, 70 runs (46 atoms, 80 k-points, spin-polarised): 18 s to 3.5 min each on 16 vCPUs (Intel Xeon), summing to 95 min.", "HSE06 single point (46 atoms, 16 k-points, spin-polarised): 2.0 min on 16 vCPUs (Intel Xeon).", "HSE06 DFPT permittivity and Born charges with their ground state (46 atoms, 16 k-points, further k-points of its own for the field's response, spin-polarised): 45 min on 32 vCPUs (Intel Xeon).", "PBEsol+U single point, 2 runs (46 atoms, 24 k-points, spin-polarised): 9 to 12 s each on 16 vCPUs (AMD EPYC).", "PBEsol+U search for the lowest filling of the orbitals (46 atoms, 6 k-points, spin-polarised, light settings): 78 s on 4 vCPUs (Intel Xeon).", "PBEsol+U relaxation, 3 runs (46 atoms, spin-polarised): from 11 s (18 k-points, 2 steps) to 51 s (24 k-points, 16 steps) on 16 vCPUs (AMD EPYC), summing to 1.7 min.", "PBEsol+U single point with band energies, 3 runs (46 atoms, 80 k-points, spin-polarised): from 32 s (bands at 46 k-points) to 43 s (bands at 25 k-points) on 16 vCPUs, summing to 1.9 min.", "PBEsol+U DFPT Γ-point phonons, permittivity and Born charges with their ground state (46 atoms, 24 k-points, further k-points of its own for the field's response, spin-polarised): 4.2 min on 16 vCPUs (Intel Xeon).", "Together these used 62 vCPU-hours."]}}